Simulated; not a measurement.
{"series": "Binding of C₃H₅NO₂S²⁻, to give M(II) with 1 × L-cysteinate, at a net charge of 0", "what_changes": "the element M", "about": "These values are gathered from the members' own records, and the series may have further members that aren't given here. A pair of members is compared in the methods that have both. The methods disagree on it if two put it in opposite orders, each by more than any stated margin, and it's otherwise too close to tell if one is within that margin. Signs are counted likewise. A percentage is null where the mean size is within the margin. Agreement between methods doesn't show that they're right.", "quantities": [{"quantity": "log₁₀ K of binding, with 12 outer waters", "methods_and_checks": ["Single points in def2-TZVPD and SMD water, with any CCSD(T) in a local approximation (DLPNO) and near its basis limit, on B3LYP-D4's structures and vibrations of the lowest forms that a learned potential proposed, at 25 °C. Any CCSD(T) has ωB97M-V's outer waters. All methods share their arrangements, which scatter by about 6 kJ/mol a solute, so small differences between members may be chance. Against 553 binding constants that were measured, or follow from measured constants, ωB97M-V's values with 12 outer waters were 2.5 powers of ten off on average (50% of their mean size), with a mean error of +1.8. The other methods' average misses were: PBE0-D3(BJ) 3.3, r²SCAN-D4 2.9, CCSD(T) 2.5 (on 131). Between like-charged cases that differ only in the ion or the ligand, the 2741 changes were off by 67% of their measured mean size, and 92% of the 1754 of a power of ten or more had the right sign. Within one oxidation state, the 2708 changes were off by 67% of their measured mean size, and 92% of the 1736 of a power of ten or more had the right sign. The check of ωB97M-V, whose marks were 2 powers of ten, 50% and 85%, was missed."], "members": [{"member": "Co", "note": "[Co(H₂O)₆]²⁺ + C₃H₅NO₂S²⁻ ⇌ [Co(C₃H₅NO₂S)(H₂O)₃] + 3 H₂O.", "ωB97M-V": 11.9, "PBE0-D3(BJ)": 14.1, "r²SCAN-D4": 13.4}, {"member": "Ni", "note": "[Ni(H₂O)₆]²⁺ + C₃H₅NO₂S²⁻ ⇌ [Ni(C₃H₅NO₂S)(H₂O)₃] + 3 H₂O.", "ωB97M-V": 14.8, "PBE0-D3(BJ)": 17.5, "r²SCAN-D4": 16.7}, {"member": "Cu", "note": "[Cu(H₂O)₆]²⁺ + C₃H₅NO₂S²⁻ ⇌ [Cu(C₃H₅NO₂S)(H₂O)₃] + 3 H₂O.", "ωB97M-V": 19.6, "PBE0-D3(BJ)": 23.1, "r²SCAN-D4": 23.2}, {"member": "Zn", "note": "[Zn(H₂O)₆]²⁺ + C₃H₅NO₂S²⁻ ⇌ [Zn(C₃H₅NO₂S)(H₂O)₂] + 4 H₂O.", "ωB97M-V": 13.3, "PBE0-D3(BJ)": 16.3, "r²SCAN-D4": 13.9, "CCSD(T)": 15.8}], "agreement": {"margin": 0.5, "all methods": {"on_each_member's_sign": {"agree": 4, "disagree": 0}, "on_each_pair's_order": {"agree": 5, "disagree": 0, "too_close_to_tell": 1}}, "PBE0-D3(BJ) against ωB97M-V": {"on_each_member's_sign": {"agree": 4, "disagree": 0}, "on_each_pair's_order": {"agree": 6, "disagree": 0}, "mean_difference": 2.85, "mean_absolute_difference_as_percent_of_the_mean_size": 19.1, "mean_absolute_difference_in_changes_between_members_as_percent_of_their_mean_size": 17.1}, "r²SCAN-D4 against ωB97M-V": {"on_each_member's_sign": {"agree": 4, "disagree": 0}, "on_each_pair's_order": {"agree": 5, "disagree": 0, "too_close_to_tell": 1}, "mean_difference": 1.9, "mean_absolute_difference_as_percent_of_the_mean_size": 12.8, "mean_absolute_difference_in_changes_between_members_as_percent_of_their_mean_size": 38.2}}}, {"quantity": "log₁₀ K of binding, with no outer waters", "methods_and_checks": ["Single points in def2-TZVPD and SMD water, with any CCSD(T) in a local approximation (DLPNO) and near its basis limit, on B3LYP-D4's structures and vibrations of the lowest forms that a learned potential proposed, at 25 °C. Each species' form was chosen by ωB97M-V, allowing for outer waters, and so needn't be its lowest without them, or in another method. Against 553 binding constants that were measured, or follow from measured constants, ωB97M-V's values with no outer waters were 9.3 powers of ten off on average (185% of their mean size), with a mean error of +9.3. The other methods' average misses were: PBE0-D3(BJ) 10.0, r²SCAN-D4 10.1, LC-ωPBE-D3(BJ) 10.4, CCSD(T) 9.1 (on 188). Between like-charged cases that differ only in the ion or the ligand, the 2741 changes were off by 121% of their measured mean size, and 93% of the 1754 of a power of ten or more had the right sign. Within one oxidation state, the 2708 changes were off by 120% of their measured mean size, and 93% of the 1736 of a power of ten or more had the right sign. The check of ωB97M-V, whose marks were 2 powers of ten, 50% and 85%, was missed."], "members": [{"member": "Co", "note": "[Co(H₂O)₆]²⁺ + C₃H₅NO₂S²⁻ ⇌ [Co(C₃H₅NO₂S)(H₂O)₃] + 3 H₂O.", "ωB97M-V": 26.4, "PBE0-D3(BJ)": 28.2, "r²SCAN-D4": 28.7, "LC-ωPBE-D3(BJ)": 30.3}, {"member": "Ni", "note": "[Ni(H₂O)₆]²⁺ + C₃H₅NO₂S²⁻ ⇌ [Ni(C₃H₅NO₂S)(H₂O)₃] + 3 H₂O.", "ωB97M-V": 28.1, "PBE0-D3(BJ)": 30.0, "r²SCAN-D4": 29.9, "LC-ωPBE-D3(BJ)": 32.4}, {"member": "Cu", "note": "[Cu(H₂O)₆]²⁺ + C₃H₅NO₂S²⁻ ⇌ [Cu(C₃H₅NO₂S)(H₂O)₃] + 3 H₂O.", "ωB97M-V": 33.7, "PBE0-D3(BJ)": 36.8, "r²SCAN-D4": 37.7, "LC-ωPBE-D3(BJ)": 39.5}, {"member": "Zn", "note": "[Zn(H₂O)₆]²⁺ + C₃H₅NO₂S²⁻ ⇌ [Zn(C₃H₅NO₂S)(H₂O)₂] + 4 H₂O.", "ωB97M-V": 26.8, "PBE0-D3(BJ)": 28.8, "r²SCAN-D4": 26.5, "LC-ωPBE-D3(BJ)": 31.0, "CCSD(T)": 29.4}], "agreement": {"margin": 0.5, "all methods": {"on_each_member's_sign": {"agree": 4, "disagree": 0}, "on_each_pair's_order": {"agree": 5, "disagree": 1}}, "PBE0-D3(BJ) against ωB97M-V": {"on_each_member's_sign": {"agree": 4, "disagree": 0}, "on_each_pair's_order": {"agree": 5, "disagree": 0, "too_close_to_tell": 1}, "mean_difference": 2.2, "mean_absolute_difference_as_percent_of_the_mean_size": 7.7, "mean_absolute_difference_in_changes_between_members_as_percent_of_their_mean_size": 17.2}, "r²SCAN-D4 against ωB97M-V": {"on_each_member's_sign": {"agree": 4, "disagree": 0}, "on_each_pair's_order": {"agree": 5, "disagree": 0, "too_close_to_tell": 1}, "mean_difference": 1.95, "mean_absolute_difference_as_percent_of_the_mean_size": 7.3, "mean_absolute_difference_in_changes_between_members_as_percent_of_their_mean_size": 57.8}, "LC-ωPBE-D3(BJ) against ωB97M-V": {"on_each_member's_sign": {"agree": 4, "disagree": 0}, "on_each_pair's_order": {"agree": 5, "disagree": 0, "too_close_to_tell": 1}, "mean_difference": 4.55, "mean_absolute_difference_as_percent_of_the_mean_size": 15.8, "mean_absolute_difference_in_changes_between_members_as_percent_of_their_mean_size": 25.0}}}, {"quantity": "the product's shortest bond from the centre to that ligand, in Å", "methods_and_checks": ["B3LYP-D4 in C-PCM water, with no outer waters. Each species' form was chosen by ωB97M-V, allowing for outer waters, and so needn't be its lowest without them, or in another method."], "members": [{"member": "Co", "note": "In [Co(C₃H₅NO₂S)(H₂O)₃].", "B3LYP-D4": 2.137}, {"member": "Ni", "note": "In [Ni(C₃H₅NO₂S)(H₂O)₃].", "B3LYP-D4": 2.084}, {"member": "Cu", "note": "In [Cu(C₃H₅NO₂S)(H₂O)₃].", "B3LYP-D4": 2.018}, {"member": "Zn", "note": "In [Zn(C₃H₅NO₂S)(H₂O)₂].", "B3LYP-D4": 2.141}]}]}